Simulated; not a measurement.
{"fragment": "SiF2I2", "formula": "SiF2I2", "face": "NiSi(111)", "about": "Part of a network of reactions for the thermal atomic layer deposition of NiSi on itself. The slab was cut from the crystal at rev-vdW-DF2's lattice (a = 5.156, b = 3.364, c = 5.600 Å), and is 8.2 Å thick, with its lowest 57% of atoms held and Ni and Si outermost. In rev-vdW-DF2 it had the lowest surface energy, by only 1 to 3%, of 39 endings of 9 low-index faces that aren't polar, each in its smallest cell, at chemical potentials midway between those of the film's equilibria with its two neighbouring solids. In rev-vdW-DF2's tests of this slab with Cl, CO and an adatom, a finer k-mesh than the energies' moved an energy of adsorption by up to 0.01 eV (0.8%), a wider cell (where the site was the same) by 0.009 eV (0.7%), and more held layers by 0.03 eV (2.3%), where the percentages are of those energies' mean size.", "method": "Plane-wave PAW DFT. rev-vdW-DF2 made the structures and vibrations, from starts that learned potentials proposed, and r²SCAN+rVV10, optB88-vdW and RPBE are single points on those structures. optB88-vdW is close kin to rev-vdW-DF2, so their agreement shows little, and RPBE has no dispersion, so it binds large fragments too weakly. A star marks what is adsorbed. Each fragment is alone in its cell on a clean face, where a film that grows is crowded and rough. Energies are electronic, with no zero-point energy unless they say so. The slab is Ni42Si48, with its lowest 51 atoms held, in a cell of 1.16 nm² by 27.5 Å, with a dipole correction. Its k-mesh is 2×2 shifted for structures and 3×3 shifted for energies, which are extrapolated from a Gaussian smearing of 0.2 eV. Each energy had a search for lower electronic states. rev-vdW-DF2's also tested for a magnet, and the other methods have spin only where it found one. Free molecules and solids were relaxed in rev-vdW-DF2 too, in cells and meshes of their own, and each method has one cutoff for them and the slab. Atoms count as bonded within 1.22 times the sum of their covalent radii plus 0.1 Å, and hollows of different stacking aren't told apart. Wavenumbers are with the slab held still, so by the reduced mass the stretch of a bond to one of its atoms is too low, by up to about half where that atom is much the lighter.", "search": "The learned potential PET-MAD relaxed 112 starts, which were made by bringing the free molecule down onto the face, so a form that lies behind a barrier isn't among them. It then tried 96 changes to the lowest. Another learned potential relaxed 144 more starts. DFT relaxed 5 of the proposed structures.", "known_errors": ["Against 9 binding energies of H, O and small molecules on Ru, Rh and Ir, derived from measurements, the mean absolute error was 0.33 eV (29% of the mean size) in rev-vdW-DF2, 0.49 (43%) in r²SCAN+rVV10, 0.33 (29%) in optB88-vdW and 0.29 (25%) in RPBE. In rev-vdW-DF2, all of them were too strong. RPBE's error is mostly that of NH₃ and two alkanes, which it binds too weakly or not at all. In rev-vdW-DF2, 7 differences between them of over 0.2 eV (0.61 on average) were 25% off, and 100% had the right sign. So rev-vdW-DF2 missed our pass mark (0.2 eV and 25%, with differences under 50% off and 85% right in sign). Trends between faces are barely tested. No measured case had a halogen, a precursor or a large ligand, or was on Mo or a compound.", "A random 75 early fragments were searched again, about three times as hard and from another seed. In rev-vdW-DF2 that found a state over 0.1 eV lower (3% of a mean formation energy) in 6 of them, by at most 0.8 eV. The larger ones among them had had about 50 to 65 starts on PET-MAD, where later ones have 112."], "adsorption_energy_eV": {"reaction": "SiF2I2(g) → SiF2I2*", "rev-vdW-DF2": -0.57, "r²SCAN+rVV10": -0.62, "optB88-vdW": -0.66, "RPBE": 0.24, "range": "0.90 eV, 172% of their mean size (0.09 eV without RPBE)", "signs": "differ, but only by RPBE's"}, "formation_energy_eV": {"reaction": "2 HF(g) + SiH4(g) + 2 HI(g) → SiF2I2* + 4 H2(g)", "rev-vdW-DF2": -4.33, "r²SCAN+rVV10": -4.61, "optB88-vdW": -4.56, "RPBE": -3.13, "range": "1.48 eV, 36% of their mean size (0.28 eV without RPBE)", "signs": "agree"}, "desorption": {"about": "Whole, by detailed balance with an ideal gas, assuming that every collision sticks with no barrier, on 15 sites a nm². It may react sooner. The adsorbate's atoms vibrate harmonically on a rigid slab, with imaginary modes and those under 50 cm⁻¹ raised to that, which understates the entropy of what is loosely bound.", "°C": [200, 300, 400], "rev-vdW-DF2_zero_point_change_on_adsorbing_eV": 0.02, "free_energy_of_adsorption_at_10_Pa_eV": {"rev-vdW-DF2": [0.75, 1.0, 1.26], "r²SCAN+rVV10": [0.69, 0.95, 1.21], "optB88-vdW": [0.65, 0.91, 1.17]}, "log10_rate_constant_per_s": {"rev-vdW-DF2": [11.6, 12.4, 13.0], "r²SCAN+rVV10": [11.0, 12.0, 12.6], "optB88-vdW": [10.6, 11.6, 12.3], "range": [1.0, 0.8, 0.7]}, "unbound_at_this_structure_or_too_weakly_bound_for_a_rate_in": ["RPBE"]}, "in_rev-vdW-DF2": {"bonded": "no bond to the slab", "bonds_to_the_slab_Å": "none, and the nearest contact is 3.23 Å", "own_bonds_Å": {"F1–Si2": 1.59, "Si2–F3": 1.59, "Si2–I4": 2.46, "Si2–I5": 2.42}, "bader_charge_e": 0.04, "bader_charges_e": {"F1": -0.84, "Si2": 2.59, "F3": -0.85, "I4": -0.41, "I5": -0.46}, "work_function_eV": {"clean": 4.92, "with_it": 4.77}, "largest_move_of_a_slab_atom_Å": 0.09, "wavenumbers_cm-1": "9 13 18 26 31 35 78 155 183 198 207 348 435 838 920", "structure_Å": "F1 0.00 0.00 5.41; Si2 0.22 -0.16 3.84; F3 0.07 -1.70 3.50; I4 -1.63 1.03 2.73; I5 2.43 0.61 3.23"}, "run_times": ["a search for a fragment's poses with the learned potential PET-MAD (95 atoms): 565 s on 16 vCPUs (AMD EPYC).", "relaxations with a learned potential, and not DFT (95 atoms): 17 s on one shared H100.", "rev-vdW-DF2 relaxation of a slab, 6 runs (90 to 95 atoms): 40 to 315 s each on 16 vCPUs (AMD EPYC, Intel Xeon).", "rev-vdW-DF2 single point on a slab, with a search for lower electronic states, 3 runs (90 to 95 atoms): 25 to 465 s each on 16 vCPUs (AMD EPYC).", "r²SCAN+rVV10 single point on a slab, with a search for lower electronic states, 2 runs (90 to 95 atoms): 157 to 171 s each on 16 vCPUs (AMD EPYC).", "optB88-vdW single point on a slab, with a search for lower electronic states, 2 runs (90 to 95 atoms): 38 to 55 s each on 16 vCPUs (AMD EPYC).", "RPBE single point on a slab, with a search for lower electronic states, 2 runs (90 to 95 atoms): 40 to 48 s each on 16 vCPUs (AMD EPYC).", "rev-vdW-DF2 force constants of an adsorbate by finite differences in the DFT code (95 atoms): 729 s on 16 vCPUs (AMD EPYC)."]}